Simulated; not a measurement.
{"fragment": "CH3O", "formula": "CH3O", "covered_by": "(EtCp)*, 4 in the cell, or 2.3 a nm²", "abbreviations": {"EtCp": "ethylcyclopentadienyl, C7H9"}, "face": "Mo(110)", "about": "Part of a network of reactions for the thermal atomic layer deposition of Mo on itself. The slab was cut from the crystal at rev-vdW-DF2's lattice (a = 3.149 Å), and is 6.7 Å thick, with its lowest 50% of atoms held. In rev-vdW-DF2's tests of this slab with Cl, CO and an adatom, a finer k-mesh than the energies' moved an energy of adsorption by up to 0.03 eV (1.5%), a wider cell (where the site was the same) by 0.02 eV (0.8%), and more held layers by 0.02 eV (0.9%), where the percentages are of those energies' mean size. ", "method": "Plane-wave PAW DFT in our DFT code. rev-vdW-DF2 made the structures and vibrations, from starts that learned potentials proposed, and r²SCAN+rVV10, optB88-vdW and RPBE are single points on those structures. optB88-vdW is close kin to rev-vdW-DF2, so their agreement shows little. RPBE has no dispersion, so it binds large fragments too weakly, to the slab and to each other. A star marks what is adsorbed. Energies are electronic, with no zero-point energy unless they say so. PET-MAD ran with D3 dispersion. The slab is Mo100, with its lowest 50 atoms held, in a cell of 1.75 nm² by 25 Å, with a dipole correction. Its k-mesh is 2×2 shifted for structures and 3×3 for energies, which are extrapolated from a Gaussian smearing of 0.2 eV. Each energy had a search for lower electronic states. rev-vdW-DF2's also tested for a magnet, and the other methods have spin only where it found one. In a bond or a structure the slab's atoms are marked (s) and the layer's (l), and z is from the slab's highest atom under the layer alone. Atoms count as bonded within 1.22 times the sum of their covalent radii plus 0.1 Å, and hollows of different stacking aren't told apart. Wavenumbers are with the slab held still, so by the reduced mass the stretch of a bond to one of its atoms is too low, by up to about half where that atom is much the lighter. The layer is held still too, so the stretch of a heavy atom's bond to one of its light atoms can be several times too low. The layer's copies are spectators, and whatever the equation names is added to them. Every structure has that same count, which stay whole on the slab but are arranged anew, and its energy is taken against the layer alone, as its own search arranged it, which needn't be the lowest way. What is added can squeeze the spectators into the rest of a small cell, which can cost more than on a wide face at this coverage. Only a metal atom that is added, bare or in a complex, may bond to spectators, and not if one of its ligands is their like. Any other bond to one counts as another species, and so as another step. Whether such a layer would form, or last at a process's temperature, isn't tested here.", "the_layer_alone_in_rev-vdW-DF2": {"copies_by_their_bonds": {"C to 1 Mo; C to 2 Mo (×4)": 3, "C to 1 Mo (×2); C to 2 Mo; C to 3 Mo (×2)": 1}}, "known_errors": ["Against 9 binding energies of H, O and small molecules on Ru, Rh and Ir, derived from measurements, the mean absolute error was 0.33 eV (29% of the mean size) in rev-vdW-DF2, 0.49 (43%) in r²SCAN+rVV10, 0.33 (29%) in optB88-vdW and 0.29 (25%) in RPBE. In rev-vdW-DF2, all of them were too strong. RPBE's error is mostly that of NH₃ and two alkanes, which it binds too weakly or not at all. In rev-vdW-DF2, 7 differences between them of over 0.2 eV (0.61 on average) were 25% off, and 100% had the right sign. So rev-vdW-DF2 missed our pass mark (0.2 eV and 25%, with differences under 50% off and 85% right in sign). Trends between faces are barely tested. No measured case had a halogen, a precursor or a large ligand, or was on Mo or a compound.", "That check is of clean faces. Among spectators only two values were checked, water's binding among O on Ru and CO's barrier to burning among O on Rh (with 0.44 of a layer, against the measured 0.5), and the mean absolute error was 0.18 eV (20% of the mean size) in rev-vdW-DF2, 0.33 (37%) in r²SCAN+rVV10, 0.18 (21%) in optB88-vdW and 0.27 (30%) in RPBE. These are too few for a pass.", "A lower arrangement may exist. A fragment that is no step's reactant has seldom had such a start.", "Of 161 random states and tops on covered faces, a search twice as long from another seed found one lower by over 0.1 eV for 29 (18%), by 1.12 eV at most, and only a higher one for 25. It found one for 1 of the 2 that had none.", "In 14 random cases with no spin in the narrower cells, VASP's r²SCAN+rVV10 gave the saddles' heights over their two ends within 0.008 eV of this program's on average (1.0% of their mean size), and 0.04 eV at worst."], "search": "The learned potential PET-MAD relaxed 73 starts, and then 48 changes to the lowest. Some were set aside, as it broke up (3 starts); a spectator broke up (2 starts). Another learned potential relaxed the lowest again. DFT relaxed 4 of the proposed structures.", "reaction": "CH4(g) + H2O(g) → CH3O* + 1.5 H2(g)", "its_energy_eV": {"covered": {"rev-vdW-DF2": -0.08, "r²SCAN+rVV10": -0.13, "optB88-vdW": -0.21, "RPBE": 1.09, "range": "1.30 eV, 344% of their mean size (0.13 eV without RPBE)", "signs": "differ, but only by RPBE's"}, "clean": {"rev-vdW-DF2": -0.54, "r²SCAN+rVV10": -0.57, "optB88-vdW": -0.63, "RPBE": 0.31}}, "rise_from_the_clean_face_eV": {"rev-vdW-DF2": 0.45, "r²SCAN+rVV10": 0.43, "optB88-vdW": 0.42, "RPBE": 0.78, "range": "0.36 eV, 69% of their mean size (0.03 eV without RPBE)", "signs": "agree"}, "in_rev-vdW-DF2": {"bonded": "O to 3 Mo", "bonded_on_the_clean_face": "O to 3 Mo", "bonds_to_the_slab_Å": {"O5–Mo(s)": [2.15, 2.23, 2.3]}, "own_bonds_Å": {"C1–H2": 1.1, "C1–H3": 1.1, "C1–H4": 1.1, "C1–O5": 1.43}, "bader_charge_e": -0.63, "bader_charges_e": {"C1": 0.48, "H2": 0.02, "H3": 0.01, "H4": 0.01, "O5": -1.15}, "work_function_eV": {"the_layer_alone": 3.34, "with_it": 3.24}, "wavenumbers_cm-1": "165 207 255 261 313 350 978 1118 1123 1402 1429 1440 2910 2971 3014", "to_the_nearest_spectators_Å": ["H2–H(l) 2.08", "H2–H(l) 2.12", "H3–H(l) 2.40"], "structure_Å": "C1 0.00 0.00 2.81; H2 -1.01 -0.27 3.15; H3 0.71 -0.75 3.20; H4 0.26 0.99 3.22; O5 0.05 0.02 1.39; Mo(s) -0.17 -1.60 -0.13; Mo(s) -1.20 0.98 -0.07; Mo(s) 1.64 0.94 0.00; H(l) -2.98 -0.86 2.81; H(l) -1.46 -2.31 2.80; H(l) 1.97 -2.64 2.43"}, "notes": ["Some of the clean face's values are from a cell of another width."], "run_times": ["a search for a fragment's layers with the learned potential PET-MAD (244 atoms): 8,285 s on 16 vCPUs (AMD EPYC).", "anneals by molecular dynamics, and relaxations with a learned potential, and not DFT (164 atoms): 132 s on one shared H100.", "relaxations with a learned potential, and not DFT, 2 runs (164 to 169 atoms): 2 s each on one shared H100.", "rev-vdW-DF2 relaxation of a slab in our DFT code, 8 runs (164 to 169 atoms): 325 to 925 s each on 16 vCPUs (AMD EPYC, Intel Xeon).", "a run of our DFT code that needed more memory, 2 runs (164 to 169 atoms): 240 to 347 s each on 16 vCPUs (AMD EPYC).", "rev-vdW-DF2 single point on a slab in our DFT code, with a search for lower electronic states, 2 runs (164 to 169 atoms): 253 to 299 s each on 32 vCPUs (AMD EPYC).", "a search for a fragment's poses with the learned potential PET-MAD (105 atoms): 415 s on 16 vCPUs (Intel Xeon).", "a search for a fragment's poses among spectators with the learned potential PET-MAD (169 atoms): 1,201 s on 16 vCPUs (AMD EPYC).", "rev-vdW-DF2 single point on a slab in our DFT code, with a search for lower electronic states, 2 runs (164 atoms): 218 to 1,869 s each on 16 vCPUs (Intel Xeon).", "r²SCAN+rVV10 single point on a slab in our DFT code, with a search for lower electronic states, 2 runs (164 to 169 atoms): 410 to 633 s each on 16 vCPUs (AMD EPYC, Intel Xeon).", "optB88-vdW single point on a slab in our DFT code, with a search for lower electronic states, 2 runs (164 to 169 atoms): 138 to 365 s each on 16 vCPUs (AMD EPYC, Intel Xeon).", "RPBE single point on a slab in our DFT code, with a search for lower electronic states, 2 runs (164 to 169 atoms): 339 to 348 s each on 16 vCPUs (Intel Xeon).", "rev-vdW-DF2 force constants of an adsorbate by finite differences in our DFT code (169 atoms): 2,746 s on 16 vCPUs (Intel Xeon)."]}